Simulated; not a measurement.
{"formula": "Rb2K2O(NO2)2", "space_group": "Immm", "property": "refractive index and optical absorption", "method": {"name": "r²SCAN by independent particles, moved to HSE06's gap, without excitons, local fields, phonons or spin–orbit coupling", "program": "dft", "known_error": "In our tests on 54 crystals with direct gaps over 1.2 eV, it missed the refractive index measured below the gap by 3% on average, while Abbe numbers were about a quarter too high, and absorption near the edge was often only half the measured."}, "notes": ["The onsets share the error of HSE06's gap. In our tests on 150 semiconductors to which it gave 1 to 4 eV, HSE06 missed the measured gap by 0.3 eV on average, and was up to about 1 eV too narrow in ionic ones."], "caution": "Some of these results are doubtful; see the notes after them.", "structure": {"cell": {"a": 5.137, "b": 5.359, "c": 16.503}, "sites": [["Rb", "4i", 0, 0, 0.1644], ["K", "2b", 0, 0.5, 0.5], ["K", "2d", 0.5, 0, 0.5], ["N", "4i", 0, 0, 0.3843], ["O", "2a", 0, 0, 0], ["O", "8l", 0, 0.1989, 0.3438]], "relaxed_in": "r²SCAN", "starting_structure": "a calculated one, made by putting other elements into a structure from the Materials Project or the Crystallography Open Database and relaxing it with the learned potential PET-OMat"}, "values": {"refractive_index_at_long_wavelengths": 1.59, "electronic_permittivity": 2.52, "refractive_index_at_589_nm": 1.48, "refractive_index_at_589_nm_by_polarisation": {"along a": 1.47, "along b": 1.49, "along c": 1.49}, "birefringence_at_long_wavelengths": 0.213, "birefringence_at_589_nm": 0.025, "abbe_number": null, "onset_of_direct_absorption_at_1_per_μm_eV": 1.64, "onset_above_band_gap_eV": 0.23, "onset_of_direct_absorption_at_10_per_μm_eV": 6.27, "direct_absorption_at_589_nm_per_μm": 2.4, "efficiency_of_an_ideal_solar_cell_0.5_μm_thick_by_direct_absorption_percent": 19.9}, "ground_state": {"method": "r²SCAN", "program": "dft", "energy_above_hull_meV_per_atom": 46, "magnetic_order": "none"}, "notes_on_the_results": {"notes": ["Every transition is moved up by 1.31 eV, which makes the least direct gap 1.64 eV, as in HSE06. The band gap in HSE06 is 1.41 eV, and without phonons nothing is absorbed between the two.", "The transition across r²SCAN's least direct gap, at Γ, is forbidden or nearly so: its Kane energy 2|p|²/m is under 0.01 eV. No transition at that point up to 3.0 eV higher has a mean Kane energy of 1 eV.", "The polarisations' onsets lie close together: their spread, from where one reaches 1 per μm to where all do, is 0.04 eV.", "Up to 9 eV, the mean ε₂, smoothed by 0.1 eV, has peaks of 0.86 at 1.8 eV, 0.35 at 4.5 eV and 5.1 at 6.5 eV.", "Light of 589 nm lies above the direct gap, so the index there is the real part of a complex one, which we haven't tested and which can change fast with the wavelength. The mean index rises by 0.0053 from 656 to 486 nm, for an Abbe number of 91.2, which doesn't count, since the crystal absorbs at or near those wavelengths.", "Sunlight (AM1.5G) offers 32.5 mA/cm² above the band gap of 1.41 eV, of which a film 500 nm thick on a mirror, with no reflection at its front, absorbs 19.7 by direct transitions. With only the radiative loss of a perfect absorber with that gap, a film's efficiency would be 19.9%. That is as uncertain as the absorption near the edge.", "The shift exceeds the gap that it corrects, so the strength of the absorption near the edge is uncertain.", "The remaining notes are on the crystal's structure and ground state.", "In r²SCAN, a gap as narrow as this crystal's is often half the real one, or less."]}, "run_times": {"this_property": ["HSE06 single point with band energies (11 atoms, 64 k-points, bands at 5 k-points): 18 s on 16 vCPUs (Intel Xeon).", "r²SCAN single point with independent-particle optics (11 atoms, 147 k-points, 82 bands, k·p interpolation between the k-points): 33 s on 4 vCPUs (Intel Xeon).", "r²SCAN single point with independent-particle optics (11 atoms, 147 k-points, 1 k-point for the optics, 14 empty bands): 14 s on 4 vCPUs (Intel Xeon).", "Together these used 7.9 vCPU-minutes."]}}